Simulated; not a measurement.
{"material": "amorphous Mg₂Ta₂O₇ on monolayer WS₂", "family": "amorphous insulators on monolayer channels", "design": {"channel": "WS2", "host": "Ta", "guest": "Mg", "share": 0.5, "nitrogen": 0}, "what": "one cell of amorphous Mg₂Ta₂O₇", "formula": "Mg20Ta20O70", "method": "Quenched from the melt with the learned potential PET-MAD, which also gave the vibrations, and relaxed with its cell in r²SCAN (our DFT code). The gap with vibrations is from one snapshot, so its difference from the gap at rest is noisy. A gap is at Γ. It passes over one filled level for every 20 anions, and up to as many empty ones that are spread over fewer than ten atoms. The optical permittivity is from r²SCAN in VASP.", "check_against_measurements": {"summary": "This method failed its check, against 20 barriers for holes by photoemission on MoS₂ and WS₂ of one or more layers. A change of insulator was 1.31 eV off (root mean square), where 0.5 was allowed and predicting no change gives 1.28. The values were 1.0 eV off, and the worst, one each of TiO₂ and ZnO, 2.5 eV. Three changes of channel on silica were 0.95 eV off, against 0.57. Six conduction edges by internal photoemission were from 0.4 eV too low to 1.4 eV too high. These figures are from before hydrogen was tethered to the anions in the melt. The channel's gap, which the barrier for electrons subtracts, is unchecked, as are the density, the permittivity and the bonds.", "properties": {}}, "caveats": ["By our own rule, a cell is partly crystallised if its cations' strongest Bragg peak is over half a perfect crystal's. Glassy ones have 0.15 to 0.4 of it, and some lie between.", "The hybrid's gaps of these glasses can miss those of real films by about 2 eV either way. Silica's is 9.9 eV against a measured 8.9 (Afanas'ev and Stesmans, 2000)."], "quench_ps": 14.4, "partly_crystallised": false, "density_g_cm3": 6.052, "optical_permittivity_zz": 3.445, "gap_ev": {"r2scan": 4.229, "hse06": 5.327, "dielectric_dependent_pbe0": 6.48, "dielectric_dependent_pbe0_with_vibrations": 6.342}, "cations": {"Mg": {"anions_around": 4.9, "median_bond_angstrom": 2.045}, "Ta": {"anions_around": 5.7, "median_bond_angstrom": 1.983}}, "largest_force_left_ev_angstrom": 0.032, "structure_from_learned_potential": {"lattice_angstrom": [[11.303, 0.0, 0.0], [0.0, 11.303, 0.0], [0.0, 0.0, 11.303]], "sites_fractional": [["O", 0.8661, 0.5116, 0.0564], ["Ta", 0.2856, 0.5594, 0.6607], ["O", 0.3753, 0.8867, 0.2307], ["O", 0.9095, 0.1898, 0.6809], ["O", 0.3316, 0.502, 0.0512], ["Ta", 0.7444, 0.4977, 0.1877], ["Ta", 0.3321, 0.1899, 0.019], ["Ta", 0.0405, 0.8877, 0.3076], ["Ta", 0.6773, 0.0343, 0.7553], ["O", 0.208, 0.0939, 0.0711], ["Mg", 0.9424, 0.3412, 0.1011], ["O", 0.218, 0.8792, 0.9399], ["O", 0.9864, 0.9488, 0.0044], ["O", 0.3467, 0.3361, 0.7414], ["O", 0.3803, 0.8707, 0.753], ["O", 0.1487, 0.4842, 0.5626], ["Mg", 0.8059, 0.5847, 0.9033], ["O", 0.0786, 0.8675, 0.7719], ["O", 0.2536, 0.1918, 0.3787], ["O", 0.4025, 0.977, 0.4761], ["Mg", 0.9685, 0.0247, 0.7157], ["Mg", 0.2436, 0.3478, 0.4917], ["Mg", 0.8427, 0.1841, 0.5248], ["O", 0.1256, 0.5995, 0.2738], ["O", 0.7295, 0.6706, 0.1456], ["O", 0.1878, 0.5411, 0.7928], ["O", 0.6684, 0.6569, 0.8208], ["Mg", 0.5114, 0.7632, 0.8217], ["O", 0.8863, 0.5208, 0.519], ["O", 0.7826, 0.7562, 0.586], ["Ta", 0.4772, 0.2932, 0.6428], ["Mg", 0.4079, 0.2202, 0.3159], ["O", 0.401, 0.4893, 0.2744], ["O", 0.1101, 0.0931, 0.8001], ["O", 0.4266, 0.6234, 0.7309], ["Ta", 0.6592, 0.1994, 0.2571], ["O", 0.087, 0.4525, 0.0966], ["Mg", 0.4799, 0.5598, 0.4206], ["O", 0.1369, 0.3752, 0.3419], ["O", 0.7552, 0.0382, 0.5835], ["Mg", 0.1931, 0.4739, 0.9524], ["O", 0.2423, 0.7112, 0.5986], ["O", 0.4675, 0.2513, 0.4829], ["O", 0.0964, 0.0325, 0.3734], ["Ta", 0.0847, 0.802, 0.5995], ["Mg", 0.0369, 0.5053, 0.4163], ["Mg", 0.2784, 0.9341, 0.1002], ["Mg", 0.6306, 0.2076, 0.9694], ["O", 0.7638, 0.75, 0.3709], ["O", 0.606, 0.044, 0.909], ["O", 0.1405, 0.88, 0.1877], ["Ta", 0.7736, 0.8161, 0.1971], ["O", 0.942, 0.7668, 0.1986], ["Mg", 0.5866, 0.5529, 0.714], ["Ta", 0.4536, 0.4225, 0.1249], ["O", 0.6164, 0.5833, 0.5481], ["O", 0.5127, 0.829, 0.9832], ["O", 0.9476, 0.2445, 0.9562], ["O", 0.5528, 0.1405, 0.6707], ["O", 0.4524, 0.7438, 0.4293], ["O", 0.598, 0.3862, 0.6865], ["O", 0.9554, 0.9195, 0.5687], ["O", 0.7778, 0.3288, 0.1887], ["Ta", 0.4796, 0.888, 0.351], ["Mg", 0.7714, 0.7903, 0.7674], ["O", 0.5458, 0.3156, 0.2457], ["O", 0.8692, 0.4562, 0.7942], ["O", 0.4341, 0.0528, 0.0666], ["O", 0.6088, 0.8811, 0.2235], ["O", 0.3242, 0.1059, 0.8456], ["Ta", 0.0142, 0.5979, 0.1568], ["O", 0.606, 0.4866, 0.0882], ["Mg", 0.0199, 0.5028, 0.689], ["Ta", 0.0342, 0.8153, 0.9327], ["O", 0.6312, 0.9252, 0.4493], ["O", 0.9753, 0.2356, 0.4377], ["Ta", 0.7575, 0.6113, 0.4738], ["O", 0.825, 0.9695, 0.7946], ["O", 0.9025, 0.5324, 0.2759], ["O", 0.6171, 0.8859, 0.7311], ["O", 0.015, 0.2006, 0.1802], ["Ta", 0.2486, 0.9588, 0.7965], ["O", 0.3282, 0.288, 0.1629], ["O", 0.2242, 0.2031, 0.6053], ["Mg", 0.3708, 0.8327, 0.5806], ["O", 0.2265, 0.2969, 0.9346], ["Ta", 0.5771, 0.9531, 0.0572], ["O", 0.0092, 0.6757, 0.6561], ["O", 0.6775, 0.1171, 0.1135], ["O", 0.2089, 0.9409, 0.6178], ["O", 0.0654, 0.3384, 0.7589], ["O", 0.3815, 0.4613, 0.548], ["Ta", 0.7898, 0.8951, 0.4882], ["Mg", 0.2476, 0.0632, 0.4953], ["Ta", 0.0878, 0.2096, 0.3281], ["Mg", 0.2285, 0.4626, 0.2194], ["O", 0.7482, 0.8985, 0.057], ["Mg", 0.0405, 0.1107, 0.0275], ["O", 0.8648, 0.9377, 0.33], ["O", 0.0821, 0.7809, 0.427], ["O", 0.7205, 0.1907, 0.4095], ["O", 0.6752, 0.5296, 0.3398], ["O", 0.4829, 0.2903, 0.0012], ["Ta", 0.196, 0.2389, 0.7662], ["Mg", 0.574, 0.0944, 0.4906], ["O", 0.0852, 0.6805, 0.0226], ["O", 0.8976, 0.7359, 0.8819], ["Ta", 0.8845, 0.2903, 0.8104], ["O", 0.7323, 0.2245, 0.8333], ["O", 0.5323, 0.0919, 0.3089]]}, "structure_after_r2scan": {"lattice_angstrom": [[11.252, 0.062, -0.181], [0.062, 11.08, -0.03], [-0.181, -0.03, 11.502]], "sites_fractional": [["O", 0.8635, 0.5116, 0.0569], ["Ta", 0.2849, 0.5468, 0.674], ["O", 0.3621, 0.8821, 0.2354], ["O", 0.9036, 0.1866, 0.6841], ["O", 0.3293, 0.5094, 0.0555], ["Ta", 0.7467, 0.4943, 0.1887], ["Ta", 0.3311, 0.19, 0.0226], ["Ta", 0.0356, 0.8954, 0.3103], ["Ta", 0.6713, 0.0341, 0.7535], ["O", 0.2018, 0.0998, 0.0658], ["Mg", 0.9447, 0.3404, 0.1011], ["O", 0.2196, 0.8801, 0.9367], ["O", 0.9823, 0.9451, 0.9832], ["O", 0.3349, 0.3751, 0.7431], ["O", 0.3815, 0.871, 0.7532], ["O", 0.1467, 0.4817, 0.567], ["Mg", 0.8063, 0.5818, 0.9031], ["O", 0.0843, 0.8643, 0.7639], ["O", 0.2561, 0.1979, 0.3871], ["O", 0.4058, 0.9754, 0.4756], ["Mg", 0.968, 0.0194, 0.7146], ["Mg", 0.2406, 0.354, 0.4895], ["Mg", 0.8477, 0.1847, 0.525], ["O", 0.1302, 0.605, 0.2708], ["O", 0.7299, 0.67, 0.1531], ["O", 0.178, 0.5542, 0.7966], ["O", 0.6691, 0.6539, 0.8185], ["Mg", 0.5136, 0.7596, 0.8208], ["O", 0.8863, 0.5134, 0.5197], ["O", 0.776, 0.756, 0.5869], ["Ta", 0.4592, 0.2905, 0.6367], ["Mg", 0.41, 0.2302, 0.3205], ["O", 0.3995, 0.4881, 0.2781], ["O", 0.12, 0.0959, 0.7702], ["O", 0.4279, 0.6227, 0.7288], ["Ta", 0.6578, 0.1944, 0.2552], ["O", 0.0881, 0.4514, 0.0973], ["Mg", 0.4719, 0.5542, 0.4277], ["O", 0.136, 0.3798, 0.3412], ["O", 0.7449, 0.0415, 0.5821], ["Mg", 0.1877, 0.4883, 0.9566], ["O", 0.2444, 0.7057, 0.5993], ["O", 0.4851, 0.2552, 0.4803], ["O", 0.0986, 0.0364, 0.3861], ["Ta", 0.0936, 0.7999, 0.5918], ["Mg", 0.034, 0.5068, 0.416], ["Mg", 0.2703, 0.9343, 0.1011], ["Mg", 0.6305, 0.21, 0.9689], ["O", 0.7743, 0.7471, 0.3756], ["O", 0.603, 0.0424, 0.9066], ["O", 0.1203, 0.912, 0.1832], ["Ta", 0.7709, 0.819, 0.2031], ["O", 0.942, 0.7673, 0.2027], ["Mg", 0.5871, 0.5465, 0.7124], ["Ta", 0.4531, 0.4275, 0.1288], ["O", 0.6165, 0.5698, 0.5479], ["O", 0.5158, 0.8214, 0.9799], ["O", 0.9561, 0.2398, 0.9581], ["O", 0.5425, 0.1354, 0.6704], ["O", 0.4546, 0.74, 0.4299], ["O", 0.5789, 0.3763, 0.7015], ["O", 0.9542, 0.9231, 0.5625], ["O", 0.7772, 0.3231, 0.1807], ["Ta", 0.4756, 0.8858, 0.3497], ["Mg", 0.7702, 0.7869, 0.7631], ["O", 0.5492, 0.3199, 0.2482], ["O", 0.8686, 0.4539, 0.7948], ["O", 0.4284, 0.046, 0.066], ["O", 0.6019, 0.8794, 0.2189], ["O", 0.3254, 0.1118, 0.8504], ["Ta", 0.0143, 0.6009, 0.1579], ["O", 0.6029, 0.491, 0.0914], ["Mg", 0.0142, 0.5045, 0.6848], ["Ta", 0.0392, 0.8093, 0.921], ["O", 0.6327, 0.9238, 0.4392], ["O", 0.9861, 0.2443, 0.4528], ["Ta", 0.7553, 0.6063, 0.4768], ["O", 0.8226, 0.9653, 0.7868], ["O", 0.9108, 0.5231, 0.2723], ["O", 0.6123, 0.8831, 0.7282], ["O", 0.0068, 0.1961, 0.1918], ["Ta", 0.2501, 0.9598, 0.7949], ["O", 0.327, 0.2892, 0.1648], ["O", 0.276, 0.2103, 0.6163], ["Mg", 0.3749, 0.8286, 0.5817], ["O", 0.2298, 0.305, 0.9314], ["Ta", 0.5774, 0.9508, 0.0516], ["O", 0.007, 0.6778, 0.641], ["O", 0.6716, 0.1142, 0.1115], ["O", 0.2144, 0.9412, 0.6153], ["O", 0.0658, 0.3353, 0.7531], ["O", 0.3793, 0.4547, 0.5458], ["Ta", 0.7907, 0.894, 0.4897], ["Mg", 0.2571, 0.0667, 0.5026], ["Ta", 0.086, 0.2116, 0.3365], ["Mg", 0.2282, 0.4615, 0.2188], ["O", 0.7496, 0.8961, 0.061], ["Mg", 0.0303, 0.099, 0.0477], ["O", 0.8625, 0.9422, 0.3287], ["O", 0.0889, 0.783, 0.4221], ["O", 0.7351, 0.1839, 0.399], ["O", 0.685, 0.5255, 0.3394], ["O", 0.4811, 0.2908, 0.0083], ["Ta", 0.2059, 0.2478, 0.7706], ["Mg", 0.58, 0.0946, 0.4896], ["O", 0.0876, 0.6806, 0.0241], ["O", 0.9037, 0.7263, 0.8686], ["Ta", 0.8871, 0.2861, 0.8138], ["O", 0.7346, 0.2229, 0.8386], ["O", 0.5291, 0.0932, 0.3075]]}, "run_times": ["r²SCAN and HSE06 on the channel in our DFT code, 2 runs (3 to 12 atoms): 22 to 28 s each on 16 vCPUs (AMD EPYC, Intel Xeon).", "melt, quench and vibrations of the glass with PET-MAD, 6 runs (110 atoms): 1,496 to 3,610 s each on 4 vCPUs (AMD EPYC).", "r²SCAN relaxation of the glass in our DFT code, 6 runs (110 atoms): 138 to 618 s each on 16 vCPUs (AMD EPYC, Intel Xeon).", "levels of the glass in our DFT code, once with HSE06 and twice with dielectric-dependent PBE0, 6 runs (110 atoms): 251 to 332 s each on 16 vCPUs (AMD EPYC).", "melt and quench of the film with PET-MAD, 16 runs (133 atoms): 2,240 to 2,686 s each on 4 vCPUs (AMD EPYC).", "relaxation of the sheet on the film with PET-MAD and D3, 16 runs (169 atoms): 433 to 660 s each on 4 vCPUs (AMD EPYC).", "r²SCAN+rVV10 relaxation of the stack in our DFT code, 16 runs (169 atoms): 65 to 116 s each on 16 vCPUs (AMD EPYC, Intel Xeon)."]}